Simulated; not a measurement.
{"formula": "In3GaSb4", "space_group": "I-42m", "property": "quasiparticle band gap", "method": {"name": "G₀W₀ from HSE06, without phonons or spin–orbit coupling", "program": "dft", "known_error": "In our tests on six crystals whose gaps in r²SCAN are too narrow to start from, G₀W₀ from HSE06 without spin–orbit coupling was 0.1 to 0.5 eV wider than the measured gap."}, "notes": ["Spin–orbit coupling on In and Sb can narrow the gap by tenths of an eV or more where their p or d states form a band edge, above all a degenerate one.", "The DFT code gives the quasiparticle levels, and our own scripts extrapolate them in plane waves and k-points and interpolate them onto a denser mesh of k-points."], "structure": {"cell": {"a": 6.419, "c": 12.813}, "sites": [["In", "2a", 0, 0, 0], ["In", "4d", 0, 0.5, 0.25], ["Ga", "2b", 0, 0, 0.5], ["Sb", "8i", 0.2384, 0.2384, 0.3794]], "relaxed_in": "r²SCAN+rVV10", "starting_structure": "a calculated one from the Alexandria database"}, "values": {"band_gap_eV": 0.44, "gap_type": "direct", "valence_top_at": "Γ", "conduction_bottom_at": "Γ", "least_direct_gap_eV": 0.44, "numerical_error_eV": 0.06, "quasiparticle_weight_at_valence_top": 0.75, "quasiparticle_weight_at_conduction_bottom": 0.76, "gap_between_the_same_states_in_HSE06_eV": 0.43, "gap_between_the_same_states_with_bare_exchange_eV": 4.5, "band_gap_with_spin_orbit_eV": null}, "ground_state": {"method": "r²SCAN+rVV10", "program": "dft", "energy_above_hull_meV_per_atom": 5, "band_gap_eV": 0.16, "band_gap_with_spin_orbit_eV": 0.0, "magnetic_order": "none"}, "notes_on_the_results": {"notes": ["On 75 k-points, with the screening and the empty bands cut off at 100 eV, G₀W₀'s gap is an unconverged 0.57 eV. Extrapolating the mesh, from 32 and 75 points, changes that by +0.03 eV. Extrapolating the basis, by runs with harder PAW files and cutoffs of up to 260 eV on a coarser mesh, and by a remainder that is fitted to higher cutoffs in small cells, changes it by −0.16 eV. The numerical error is about ±0.06 eV, mostly from the basis.", "The gap with spin–orbit coupling isn't given as a value. The coupling leaves r²SCAN with little or no gap. Adding its shifts all the same would leave 0.28 eV, which may be far out."]}, "run_times": {"this_property": ["G₀W₀@HSE06 quasiparticle energies with their ground state, 4 runs (8 atoms): from 36 s (4 k-points, 729 bands, 105 eV screening cutoff) to 88 s (4 k-points, 2,597 bands, 260 eV screening cutoff) on 16 vCPUs (AMD EPYC), summing to 3.7 min.", "G₀W₀@HSE06 quasiparticle energies with their ground state (8 atoms, 75 k-points, 655 bands, 100 eV screening cutoff): 36 s on 60 vCPUs (AMD EPYC).", "G₀W₀@HSE06 quasiparticle energies with their ground state (8 atoms, 4 k-points, 655 bands, 100 eV screening cutoff): 25 s on 4 vCPUs (AMD EPYC).", "r²SCAN+rVV10 single point with band energies, 2 runs (8 atoms, 5×5×5 k-mesh): 14 s (bands at 2 k-points) and 15 s (bands at 15 k-points) on 4 vCPUs (Intel Xeon Platinum 8488C).", "r²SCAN single point, 2 runs (8 atoms): 7 s (32 k-points) and 12 s (147 k-points) on 4 vCPUs (AMD EPYC).", "r²SCAN single point with band energies, 4 runs (8 atoms, 5×5×5 k-mesh): from 10 s (bands at 3 k-points) to 24 s (bands at 61 k-points) on 4 vCPUs, summing to 54 s.", "r²SCAN+SOC single point with band energies (8 atoms, 75 k-points, with a search for the band edges over many further k-points): 80 s on 4 vCPUs (Intel Xeon 6975P-C).", "Together these used 1.8 vCPU-hours."]}}